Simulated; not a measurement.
{"formula": "La2RuGa", "space_group": "P2_1/m", "property": "orbital make-up of the electronic states", "method": {"name": "r²SCAN, with Löwdin's projections of the states", "program": "our DFT code", "known_error": "In our tests on 61 crystals, our DFT code and VASP agreed within 0.05 eV on a centre and 1 point on a share nine times in ten, but another choice of orbitals often changes a share by 10 to 60% of itself, and typically moves a centre by 0.1 eV, or by 0.3 for an early metal's d and 0.7 for a metal's p."}, "notes": ["Our DFT code projects the states on free atoms' orbitals, made orthogonal by Löwdin's method, and our own script averages over energy, so counts and shares are approximate.", "A shell's centre is the mean energy of the middle 80% of its filled states, over all its element's atoms, and its marks are the means around their 10% and 90% points. Its count includes its share of the bonds, so a formally empty shell has one too.", "Energies are from the Fermi level, and states are counted down to −12 eV, or −17 for La 5d, Ga 4s and Ga 4p. A shell may have gaps between its marks, so its centre is a mean and needn't be a level. Weight in a distant band can pull a mark far out, and the centre too.", "Densities of states are of both spins, and are converged to about 5%, except beside narrow peaks and in dips. Those at the Fermi level are averaged over about 0.1 eV, so beside a steep edge they take in its tail.", "The rest of the states lies in shells that aren't named, such as most elements' outer s, or in no orbital, as between the atoms. Most metals' empty p shells aren't projected on, so their neighbours' counts and shares take in part of that weight.", "The d shell of La is wide enough to take in part of the neighbours' states, so its weight in the filled states and at the Fermi level can be too high.", "The f shell of La is empty in the free atom, so its count is mixed in from other states, and its weight in the filled states and at the Fermi level depends much on the projection."], "values": {"filled_shells": {"La 5d": {"electrons_per_atom": 2.2, "centre_eV": -1.74, "lower_mark_eV": -4.6, "upper_mark_eV": -0.3}, "La 4f": {"electrons_per_atom": 0.2, "centre_eV": -1.41, "lower_mark_eV": -2.8, "upper_mark_eV": -0.2}, "Ru 4d": {"electrons_per_atom": 7.4, "centre_eV": -1.87, "lower_mark_eV": -2.8, "upper_mark_eV": -1.0}, "Ga 4s": {"electrons_per_atom": 1.2, "centre_eV": -6.25, "lower_mark_eV": -6.7, "upper_mark_eV": -3.4}, "Ga 4p": {"electrons_per_atom": 2.0, "centre_eV": -1.87, "lower_mark_eV": -4.1, "upper_mark_eV": -0.4}}, "states_at_the_fermi_level_per_eV_per_atom": 0.78, "mean_states_per_eV_per_atom_in_ranges_from_the_fermi_level": {"−1.5 to 0 eV": 0.85, "−0.3 to 0 eV": 0.73, "0 to 0.3 eV": 0.71, "0 to 1.5 eV": 0.97}, "shares_at_the_fermi_level_percent": {"La 5d": 45, "Ga 4p": 18, "Ru 4d": 16, "La 4f": 5, "Ga 4s": 2, "the rest": 13}, "states_at_the_fermi_level_per_eV_per_atom_of_its_element": {"La 5d": 0.71, "La 4f": 0.085, "Ru 4d": 0.51, "Ga 4s": 0.064, "Ga 4p": 0.57}}, "structure": {"cell": {"a": 6.315, "b": 3.905, "c": 8.903, "beta": 110.62}, "sites": [["La", "2e", 0.2144, 0.25, 0.4074], ["La", "2e", 0.2273, 0.25, 0.9531], ["Ru", "2e", 0.6758, 0.25, 0.7858], ["Ga", "2e", 0.6244, 0.25, 0.2843]], "relaxed_in": "r²SCAN", "starting_structure": "a calculated one from the Alexandria database"}, "ground_state": {"method": "r²SCAN", "program": "our DFT code", "energy_above_hull_meV_per_atom": 78, "magnetic_order": "none"}, "notes_on_the_results": {"notes": ["Within 1.5 eV of the Fermi level the density of states, per eV and atom and averaged over about 0.1 eV, is highest (1.39) at the lower end of that range. Within 1.5 eV of the Fermi level it is lowest (0.54) at −0.95 eV."]}, "run_times": {"this_property": ["Our DFT code, r²SCAN single point with density of states (8 atoms, 270 k-points, 1,496-point k-mesh for the density of states): 21 s on 16 vCPUs (AMD EPYC)."]}}